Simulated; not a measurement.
{"formula": "Mn5Pd6In", "space_group": "P2/m", "property": "orbital make-up of the electronic states", "method": {"name": "r²SCAN, with Löwdin's projections of the states", "program": "our DFT code", "known_error": "In our tests on 61 crystals, our DFT code and VASP agreed within 0.05 eV on a centre and 1 point on a share nine times in ten, but another choice of orbitals often changes a share by 10 to 60% of itself, and typically moves a centre by 0.1 eV, or by 0.3 for an early metal's d and 0.7 for a metal's p."}, "notes": ["Our DFT code projects the states on free atoms' orbitals, made orthogonal by Löwdin's method, and our own script averages over energy, so counts and shares are approximate.", "A shell's centre is the mean energy of the middle 80% of its filled states, over all its element's atoms, and its marks are the means around their 10% and 90% points. Its count includes its share of the bonds, so a formally empty shell has one too.", "Energies are from the Fermi level, and states are counted down to −12 eV, or −17 for In 5s and In 5p. A shell may have gaps between its marks, so its centre is a mean and needn't be a level. Weight in a distant band can pull a mark far out, and the centre too.", "Densities of states are of both spins, and are converged to about 5%, except beside narrow peaks and in dips. Those at the Fermi level are averaged over about 0.1 eV, so beside a steep edge they take in its tail.", "The rest of the states lies in shells that aren't named, such as most elements' outer s, or in no orbital, as between the atoms. Most metals' empty p shells aren't projected on, so their neighbours' counts and shares take in part of that weight.", "These states are calculated without spin–orbit coupling, which would split In 5p.", "The remaining notes are on the crystal's structure and ground state.", "r²SCAN can give a metal moments that are too large, or that the real one lacks, and can choose the wrong order.", "r²SCAN's large moments on Mn made several metals' volumes over 5% too large in our tests."], "structure": {"cell": {"a": 4.635, "b": 5.82, "c": 6.843, "beta": 97.2}, "sites": [["Mn", "1a", 0, 0, 0], ["Mn", "2m", 0.3373, 0, 0.6658], ["Mn", "2n", 0.3406, 0.5, 0.661], ["Pd", "2j", 0.5, 0.2435, 0], ["Pd", "4o", 0.1643, 0.2461, 0.3376], ["In", "1b", 0, 0.5, 0]], "relaxed_in": "r²SCAN", "starting_structure": "a calculated one from the Alexandria database"}, "values": {"filled_shells": {"Mn 3d": {"electrons_per_atom": 5.4, "centre_eV": -3.94, "lower_mark_eV": -5.4, "upper_mark_eV": -2.2}, "Pd 4d": {"electrons_per_atom": 9.4, "centre_eV": -3.77, "lower_mark_eV": -5.4, "upper_mark_eV": -2.2}, "In 5s": {"electrons_per_atom": 1.2, "centre_eV": -6.78, "lower_mark_eV": -8.8, "upper_mark_eV": -1.8}, "In 5p": {"electrons_per_atom": 2.6, "centre_eV": -3.82, "lower_mark_eV": -6.4, "upper_mark_eV": -0.6}}, "states_at_the_fermi_level_per_eV_per_atom": 0.43, "mean_states_per_eV_per_atom_in_ranges_from_the_fermi_level": {"−1.5 to 0 eV": 0.21, "−0.3 to 0 eV": 0.25, "0 to 0.3 eV": 0.54, "0 to 1.5 eV": 0.99}, "shares_at_the_fermi_level_percent": {"Pd 4d": 26, "Mn 3d": 20, "In 5p": 20, "In 5s": 2, "the rest": 33}, "states_at_the_fermi_level_per_eV_per_atom_of_its_element": {"Mn 3d": 0.2, "Pd 4d": 0.23, "In 5s": 0.1, "In 5p": 1.01}}, "ground_state": {"method": "r²SCAN", "program": "our DFT code", "energy_above_hull_meV_per_atom": 32, "magnetic_order": "antiferromagnetic"}, "notes_on_the_results": {"notes": ["Within 1.5 eV of the Fermi level the density of states, per eV and atom and averaged over about 0.1 eV, is highest (1.55) at +1.10 eV. Within 1.5 eV of the Fermi level it is lowest (0.13) at −0.65 eV."]}, "run_times": {"this_property": ["Our DFT code, r²SCAN single point with density of states (24 atoms, 144 k-points, 770-point k-mesh for the density of states, spin-polarised): 7.9 min on 16 vCPUs (Intel Xeon)."]}}